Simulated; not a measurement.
{"material": "amorphous Ge₃₅Se₃₈Te₂₇", "nominal_atomic_percent": {"Ge": 35.0, "Se": 38.0, "Te": 27.0}, "how_its_cells_were_made": "A learned potential (a NEP) cooled 6 melts of about 100 atoms (starting temperature 1200 K) at 0.7 K/ps, under 0.3 GPa, and another, PET-MAD, annealed them. VASP, in r²SCAN+rVV10 without spin, then relaxed each glass's atoms and volume at 0 K. The melts were cooled under a load, which was chosen to bring six trial glasses near their measured densities. So fast a quench leaves more disorder than a real glass has, and the composition may really crystallise or unmix.", "cell": "Number 6 of 6. One cell's values scatter about the glass's.", "atoms_in_the_cell": {"Ge": 35, "Se": 38, "Te": 27}, "structure": {"method": "A learned potential's quench, last relaxed in r²SCAN+rVV10 by our DFT code.", "cubic_cell_side_angstrom": 14.794, "positions_angstrom": {"Ge": [[6.48, 13.25, 14.36], [9.62, 3.33, 13.37], [13.0, 10.82, 14.06], [12.12, 7.63, 6.54], [6.97, 10.02, 11.73], [5.29, 5.06, 8.7], [0.24, 0.55, 3.38], [9.46, 4.73, 1.86], [3.81, 8.63, 1.4], [5.08, 11.03, 2.89], [2.81, 6.81, 8.2], [13.32, 5.01, 13.3], [9.92, 12.28, 6.3], [9.75, 9.85, 12.99], [11.83, 3.92, 10.38], [0.67, 8.5, 6.91], [2.05, 13.94, 9.22], [4.08, 0.72, 2.77], [9.75, 0.77, 9.78], [13.47, 0.37, 8.11], [7.45, 8.18, 8.63], [4.94, 0.37, 14.22], [6.96, 10.88, 5.94], [1.14, 2.71, 0.11], [1.93, 0.71, 13.7], [5.96, 4.29, 14.6], [10.09, 12.8, 0.11], [14.75, 7.85, 3.2], [1.98, 6.51, 14.63], [12.7, 12.77, 2.53], [12.35, 14.74, 5.83], [11.17, 6.55, 3.78], [3.02, 0.9, 6.34], [0.64, 12.34, 11.8], [6.96, 1.56, 8.33]], "Se": [[2.85, 12.6, 11.03], [4.72, 11.38, 5.19], [9.99, 14.64, 5.51], [6.68, 8.54, 6.43], [1.33, 9.1, 4.73], [7.38, 3.48, 12.75], [9.99, 4.52, 4.18], [7.22, 5.38, 1.58], [12.02, 9.13, 12.66], [4.36, 5.88, 6.67], [3.61, 5.87, 10.21], [9.97, 2.65, 0.83], [0.56, 11.03, 13.79], [13.37, 9.49, 7.35], [3.03, 14.0, 0.38], [2.93, 10.78, 1.88], [14.5, 13.99, 1.48], [7.61, 12.38, 7.65], [8.55, 14.23, 13.76], [8.09, 8.17, 12.77], [3.8, 1.31, 12.33], [0.64, 6.19, 7.46], [2.49, 9.17, 8.27], [2.47, 6.75, 2.21], [8.52, 11.33, 4.26], [14.12, 4.25, 11.22], [13.11, 1.61, 4.18], [11.93, 12.83, 13.4], [3.66, 8.05, 13.9], [10.55, 13.78, 2.19], [4.05, 14.18, 7.92], [7.49, 5.82, 9.1], [4.97, 2.74, 8.97], [5.76, 9.4, 9.82], [5.69, 1.92, 1.1], [5.97, 8.88, 2.33], [9.21, 10.63, 0.38], [13.37, 6.24, 4.89]], "Te": [[14.61, 14.78, 12.39], [13.4, 3.15, 0.37], [0.99, 1.48, 9.92], [11.49, 13.71, 9.34], [9.97, 8.73, 9.27], [12.83, 10.26, 1.78], [1.89, 13.88, 4.78], [6.5, 13.12, 2.17], [0.36, 12.38, 7.9], [1.87, 2.55, 2.66], [1.24, 2.51, 7.23], [13.17, 12.35, 4.99], [14.0, 11.08, 10.1], [9.32, 2.71, 8.09], [14.41, 7.31, 14.05], [9.03, 11.48, 11.08], [2.62, 4.29, 13.53], [5.01, 2.17, 5.09], [5.28, 11.18, 13.33], [10.76, 5.67, 12.92], [10.36, 8.69, 5.01], [11.08, 6.26, 8.48], [6.59, 0.03, 6.14], [7.33, 14.78, 10.36], [11.1, 6.67, 1.2], [12.52, 2.96, 7.96], [11.05, 1.58, 11.96]]}}, "density": {"method": "The volume that VASP's r²SCAN+rVV10 gave after the learned potential's quench.", "known_error": "It was about 4% under the measured density in 32 chalcogenide glasses and films.", "g_per_cm3": 4.61}, "thermal_conductivity": {"method": "Calculated by the harmonic theory of Allen and Feldman, in r²SCAN+rVV10 without spin, by our plane-wave PAW DFT code. That relaxed the cell's atoms again at its volume, to 0.003 eV/Å, and found its force constants by perturbation theory, at 300 eV and Γ. They were interpolated to 4×4×4 wavevectors, with the long-ranged forces of the Born charges. A mode's diffusivity sums its couplings to the others by the heat flux, and we gave that sum's delta function a Gaussian's standard deviation of 0.35 meV, which is four spacings of the lower half of the modes. The modes have Bose–Einstein statistics, and the structure is frozen at every temperature. Anharmonicity, the long free paths of sound waves, any electrons' heat and a film's interfaces are left out.", "known_error": "It usually reads low, and it failed its check on changes. For about 35 chalcogenide glasses and films at room temperature, it gave a median of about 0.75 of the measured value, and 0.6 to 1.15 for eight in ten. Most bulk selenides read about 0.7, as did Ge₂Sb₂Te₅, the best-measured film, while one laboratory's films and two Te-rich glasses mostly read high. It followed the changes among bulk Ge–Ga–Se glasses, but among like tellurides it did worse than assuming none. Other temperatures are unchecked, and many such glasses soften or crystallise below 600 K.", "at_300_k_w_per_m_k": 0.144, "along_x_y_and_z_at_300_k_w_per_m_k": [0.165, 0.123, 0.143], "by_temperature_w_per_m_k": {"100 K": 0.131, "150 K": 0.138, "200 K": 0.141, "250 K": 0.143, "300 K": 0.144, "400 K": 0.145, "500 K": 0.145, "600 K": 0.146}}, "dielectric_response": {"method": "Perturbation theory in r²SCAN+rVV10 by our DFT code, on one shifted k-point, with the ions' part from the harmonic modes at Γ. One soft mode can dominate that part in a cell.", "known_error": "These weren't checked against measurements, and defect levels in a quenched cell's gap can inflate them. In 99 chalcogenide cells the electronic constant was a median 6% above that of a method in VASP, and the static one 9%. In this cell, the program warned that the k-points may be too few for this response.", "electronic_dielectric_constant": 9.97, "static_dielectric_constant": 16.2, "mean_born_charges_e": {"Ge": 2.26, "Se": -1.5, "Te": -0.83}}, "run_times": ["r²SCAN+rVV10 relaxation, perturbation theory with a field and Allen–Feldman sums in our DFT code (100 atoms): 1,008 s on 16 vCPUs (AMD EPYC)."]}